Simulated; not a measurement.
{"formula": "ScGa3", "space_group": "P6_3/mmc", "property": "Bader charges", "method": {"name": "r²SCAN, with Bader's analysis of the density", "program": "our DFT code", "known_error": "In our tests on over 100 crystals, our DFT code's and VASP's mean charges of an element differed by 0.01 e in the median, and by about 0.3 e at most, in perchlorates, where our DFT code's match a calculation with all the electrons."}, "notes": ["A Bader charge is not an oxidation state: in a salt it's usually smaller, and in an alloy it also counts how the atoms share the space.", "Our own script averages the atoms' charges, and gives any maximum of the density on a bond between two like atoms of a non-metal or metalloid to those atoms.", "Electrons between the atoms, as in an electride, count as an atom's unless the density has a maximum there."], "values": {"mean_charges_e": {"Sc": 1.45, "Ga": -0.48}, "mean_basin_volumes_Å3": {"Sc": 11.8, "Ga": 18.9}}, "structure": {"cell": {"a": 5.956, "c": 4.463}, "sites": [["Sc", "2c", "1/3", "2/3", 0.25], ["Ga", "6h", 0.8462, 0.6924, 0.25]], "relaxed_in": "r²SCAN", "starting_structure": "a calculated one from the Alexandria database"}, "ground_state": {"method": "r²SCAN", "program": "our DFT code", "energy_above_hull_meV_per_atom": 48, "magnetic_order": "none"}, "notes_on_the_results": {"notes": ["The remaining notes are on the crystal's structure and ground state.", "The crystal lies 48 meV per atom above another structure of this formula, a measured one (COD 1523115) in space group Pm-3m."]}, "run_times": {"this_property": ["Our DFT code, r²SCAN single point with Bader charges (8 atoms, 891 k-points): 9 s on 4 vCPUs (AMD EPYC)."]}}